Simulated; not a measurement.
{"molecule": "OBr2", "what": "The cross section and rate for the ionisation of oxygen dibromide by electrons, with its polarisability, in the gas", "formula": "Br2O", "about": "Each species is calculated as one molecule in vacuum, in its lowest form found. Molecules are chosen to fill series, and some have never been made.", "series": ["The ions of MBr2, in the gas", "The ions of OX2, in the gas", "The ions of OH₂₋ₙBrₙ, in the gas"], "method": {"structure": "The lowest form found of the neutral, a singlet, from starts that the learned potential OrbMol-v2 proposed. It was relaxed in ωB97X-D3(BJ), in PySCF.", "cross_section": "The binary-encounter-Bethe (BEB) model of Kim and Rudd (Phys. Rev. A 50, 3954), a formula with no fitted constant, on the binding and kinetic energies of Hartree–Fock orbitals from PySCF 2.15.1. Those are in def2-TZVP. The level with the largest share (91%) of the orbital that ωB97X-D3(BJ)'s ion lacks is moved to ωB97M-V's vertical ionisation energy, as is any that lies above that, and the others keep Hartree–Fock's energies, which are often too deep. The rates depend strongly on those levels, so they're rougher than the peak. It's the total over all the ions that a collision gives, but leaves out excitation followed by autoionisation. Orbitals of like energies are listed together. Atoms beyond Ne have that basis uncontracted, and SBKJC core potentials, after Huo and Kim (Chem. Phys. Lett. 319, 576). Ionisation from those cores is left out.", "on_G₀W₀'s_levels": "The same sum, on ωB97X-D3(BJ)'s orbitals in that basis, with their binding energies from PySCF's G₀W₀ (density-fitted, by analytic continuation), and with no level moved. Each estimates a band of the photoelectron spectrum, without spin–orbit coupling, though beyond about 20 eV a real band often breaks up into satellites. Levels that DFT puts deeper than 40 eV only keep DFT's energies, and are marked so. A level's make-up is Löwdin's, in the free atoms' orbitals.", "dipole_and_polarisability": "ωB97M-V without its VV10 term, in PySCF, with all electrons in x2c-TZVPPall and diffuse functions. The polarisability is the electronic part alone, from the dipole in small static fields."}, "checks_against_measurements": ["On 13 measured peak cross sections of main-group molecules (etchants, CO2 and halides of Si, Ga, Ge and Sn), BEB on Hartree–Fock's levels is off by a mean of 1.54 Å² (20.6%), and it misses the limits that were set beforehand (20% in values, 50% in their differences, and 85% of those with the right sign). Its mean signed error is -9.8%, and its largest is 3.71 Å². Its differences between related molecules are 38% off, and 10 of the 11 that are clearly not zero have the right sign. On those 13, BEB on G₀W₀'s levels is off by 22.7%, and misses the limits too. On 7 more (alcohols, oxides of nitrogen and C2H2), which are too few to judge, the two are off by 12.5% and 20.6%, or 16.1% and 19.5% with a rough value for SiMe4.", "The rates, and the cross sections away from the peak, aren't checked.", "On 240 measured photoelectron bands up to 20 eV, of 50 small closed-shell molecules with no metal (matched in order), G₀W₀ is off by a mean of 0.24 eV (1.6%) and at most 1.0 eV, which passes the limit of 3% that was set beforehand. On 58 measured first bands of closed shells, many with heavy atoms, G₀W₀ is off by a mean of 0.15 eV (1.3%) and at most 0.5 eV, which passes the limit of 3% that was set beforehand. Radicals' aren't checked.", "On 16 measured polarisabilities (of hydrides, halides, three metallocenes and OsO4), ωB97M-V is off by a mean of 0.31 Å³ (3.6%), which passes the limit of 6% that was set beforehand, as do its trends. It had no case like this one, so this counts as unchecked."], "vertical_ionisation_energy_eV": {"ωB97M-V": 10.2, "PBE0-D3(BJ)": 10.02, "r²SCAN-D4": 9.84, "B2GP-PLYP-D3(BJ)": 10.17, "CCSD(T)": 10.22}, "Hartree–Fock_orbitals_[binding_eV,kinetic_eV,electrons]": [[11.2, 33.1, 2, "moved to the ionisation energy"], [11.6, 21.1, 2], [12.1, 27.6, 2], [12.2, 19.2, 2], [16.6, 42.0, 2], [17.0, 38.5, 2], [17.2, 50.7, 2], [26.8, 29.5, 2], [29.1, 16.9, 2], [37.9, 62.8, 2], [562.4, 794.8, 2]], "BEB_cross_section_Å²": {"12 eV": 0.271, "15 eV": 1.54, "20 eV": 3.59, "30 eV": 6.33, "50 eV": 8.52, "70 eV": 8.92, "100 eV": 8.59, "200 eV": 6.72, "500 eV": 3.9, "1000 eV": 2.35}, "its_peak": {"eV": 71, "Å²": 8.92}, "BEB_rate_coefficient_for_Maxwellian_electrons_m³_per_s": {"kT = 2 eV": {"value": 2.2e-16, "with_the_methods'_highest_and_lowest_ionisation_energies": [2.2e-16, 2.5e-16]}, "kT = 3 eV": {"value": 1.9e-15, "with_the_methods'_highest_and_lowest_ionisation_energies": [1.9e-15, 2e-15]}, "kT = 5 eV": {"value": 1.3e-14, "with_the_methods'_highest_and_lowest_ionisation_energies": [1.3e-14, 1.3e-14]}, "kT = 10 eV": {"value": 6.4e-14, "with_the_methods'_highest_and_lowest_ionisation_energies": [6.4e-14, 6.6e-14]}}, "on_G₀W₀'s_levels": {"G₀W₀_levels_[binding_eV,kinetic_eV,electrons,make-up]": [[10.3, 39.8, 2, "66% Br 4p, 33% O 2p"], [11.2, 21.0, 2, "99% Br 4p"], [11.5, 29.4, 2, "83% Br 4p"], [11.7, 19.3, 2, "100% Br 4p"], [14.8, 44.1, 2, "66% O 2p, 33% Br 4p"], [15.2, 42.5, 2, "55% O 2p, 37% Br 4p"], [16.4, 40.3, 2, "46% O 2p, 43% Br 4p"], [23.6, 33.0, 2, "75% Br 4s"], [25.6, 17.5, 2, "85% Br 4s"], [32.2, 60.0, 2, "67% O 2s, 20% Br 4s"], [525.7, 794.0, 2, "100% O 1s", "DFT's"]], "BEB_cross_section_Å²": {"12 eV": 0.369, "15 eV": 1.73, "20 eV": 4.03, "30 eV": 7.0, "50 eV": 9.32, "70 eV": 9.71, "100 eV": 9.32, "200 eV": 7.26, "500 eV": 4.2, "1000 eV": 2.53}, "its_peak": {"eV": 70, "Å²": 9.71}, "BEB_rate_coefficient_for_Maxwellian_electrons_m³_per_s": {"kT = 2 eV": 2.5e-16, "kT = 3 eV": 2.2e-15, "kT = 5 eV": 1.4e-14, "kT = 10 eV": 7.1e-14}, "agreement": "Its first level, at 10.30 eV, is 1% above ωB97M-V's vertical ionisation energy without its spin–orbit shift. Its peak is 9% above that on Hartree–Fock's levels, and its rate at kT = 3 eV is 14% above theirs."}, "in_ωB97M-V": {"dipole_moment_D": 0.91, "mean_polarisability_Å³": 7.6}, "atoms_in_ωB97X-D3(BJ)_Å": "O 0.000 0.000 0.000; Br -0.712 -0.134 1.668; Br 1.604 -0.843 -0.157", "run_times": ["ωB97X-D3(BJ) relaxations of a neutral species, with its vibrations, and its single points in four functionals and with spin–orbit coupling, and its ions at that structure, its Hartree–Fock orbitals and its dipole in small fields, in PySCF (3 atoms): 200 s on 4 vCPUs (AMD EPYC).", "ωB97X-D3(BJ) single points of a neutral and its cation, with the neutral's Hartree–Fock orbitals and G0W0 levels, in PySCF (3 atoms): 25 s on 4 vCPUs (AMD EPYC)."]}